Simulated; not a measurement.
{"step": "Ti(CH3)(NH3)Cl3* → Ti(CH3)(NH2)Cl3* + H*", "face": "TiN(100)", "about": "Part of a network of reactions for the thermal atomic layer deposition of TiN on itself. The slab was cut from the crystal at rev-vdW-DF2's lattice (a = 4.230 Å), and is 6.4 Å thick, with its lowest 50% of atoms held and N and Ti outermost. In rev-vdW-DF2 it had the lowest surface energy of 6 endings with the film's own formula, of 6 low-index faces that aren't polar, each in its smallest cell. In rev-vdW-DF2's tests of this slab with Cl, CO and an adatom, a finer k-mesh than the energies' moved an energy of adsorption by up to 0.03 eV (1.4%), a wider cell (where the site was the same) by 0.010 eV (0.5%), and more held layers by 0.12 eV (6.2%), where the percentages are of those energies' mean size. Its low work function can bring the program's warning of density in the vacuum, but 7.5 Å more vacuum moved the energies of NH₃, NH₂ and Br by under 0.001 eV (0.1% of their binding). Vibrations are taken on a rigid slab, so by the reduced mass the stretch of a bond to one of its N, other than H's, can be a quarter or more too low.", "method": "Plane-wave PAW DFT in our DFT code. rev-vdW-DF2 made the structures and vibrations, from starts that learned potentials proposed, and r²SCAN+rVV10, optB88-vdW and RPBE are single points on those structures. optB88-vdW is close kin to rev-vdW-DF2, so their agreement shows little, and RPBE has no dispersion, so it binds large fragments too weakly. A star marks what is adsorbed. Each fragment is alone in its cell on a clean face, where a film that grows is crowded and rough. Energies are electronic, with no zero-point energy unless they say so. The slab is Ti48N48, with its lowest 48 atoms held, in a cell of 1.07 nm² by 25 Å, with a dipole correction. Its k-mesh is 2×2 shifted for structures and 3×3 for energies, which are extrapolated from a Gaussian smearing of 0.2 eV. Each energy had a search for lower electronic states. rev-vdW-DF2's also tested for a magnet, and the other methods have spin only where it found one. Wavenumbers are with the slab held still, so by the reduced mass the stretch of a bond to one of its atoms is too low, by up to about half where that atom is much the lighter. Reactants and products are each at their lowest found, and apart, from runs that aren't among those timed here. Atoms count as bonded within 1.22 times the sum of their covalent radii plus 0.1 Å, and hollows of different stacking aren't told apart.", "search": "The learned potential PET-MAD began 18 scans and 40 guesses with the bonds half made, and refined the lowest, which it also tried at 24 other places. Another learned potential climbed from 32 copies of the lowest tops. DFT tried 2 of the lowest paths, and a lower one may exist. Moves between sites and conformers are taken to be faster than the step. One calculator jumped between all these structures, which is the likely cause of any warning on its trajectory's energy.", "known_errors": ["Against 15 barriers of small molecules on Ru, Rh, Ir and NiAl, derived from measurements (three are those of functionals that match molecular beams, one of them RPBE), the mean absolute error was 0.41 eV (46% of the mean size) in rev-vdW-DF2, 0.50 (55%) in r²SCAN+rVV10, 0.35 (39%) in optB88-vdW and 0.16 (18%) in RPBE. On average rev-vdW-DF2 put the 7 from the gas 0.56 eV (77%) too low, the 5 splittings on the surface 0.29 eV (31%) too low and the 3 recombinations 0.28 eV (22%) too high. In rev-vdW-DF2, 29 differences between them of over 0.2 eV (0.87 on average) were 58% off, and 86% had the right sign. So rev-vdW-DF2 missed our pass mark (0.2 eV and 25%, with differences under 50% off and 85% right in sign). RPBE met it. Trends between faces are barely tested. No measured case had a halogen, a precursor or a large ligand, or was on Mo or a silicide.", "In all 26 whole reactions that were checked against tabulated enthalpies (of metal halides, carbonyls and RuO₄), all four methods put the way from the gaseous precursor to the film too far uphill, by a mean 1.6 to 1.9 eV a molecule (47% to 57% of the mean size). Their spread doesn't show this error, and how it's shared among the steps is unknown.", "A random 162 steps were searched again on PET-MAD alone, about three times as hard and from another seed. In rev-vdW-DF2 its top was over 0.1 eV lower (about 14% of a typical barrier) in 24, and that much higher in 11. Only 10 of the lower ones were converged saddles that lead to the products, and those were at most 0.5 eV lower.", "As a test of the program alone, VASP made r²SCAN+rVV10 single points on the same structures for 1099 steps of smaller fragments without spin. Its barriers differed from our DFT code's by a mean 0.004 eV (0.6% of their mean size), and by at most 0.03."], "outcome": "The top is a saddle that was converged on DFT's forces, with a negative curvature along its mode. DFT relaxations from its two sides gave the structures before and after it. Those could stop at 0.05 eV/Å, so either may be a shelf and no true minimum.", "top_above_the_reactants_eV": {"rev-vdW-DF2": 1.41, "r²SCAN+rVV10": 1.47, "optB88-vdW": 1.45, "RPBE": 1.46, "range": "0.06 eV, 4% of their mean size (0.06 eV without RPBE)"}, "reaction_energy_eV": {"rev-vdW-DF2": 0.57, "r²SCAN+rVV10": 0.37, "optB88-vdW": 0.44, "RPBE": 0.49, "range": "0.20 eV, 43% of their mean size (0.20 eV without RPBE)", "signs": "agree"}, "rates": {"about": "By transition-state theory, at kT/h over the highest in free energy of the top and the two sides, with no tunnelling, diffusion or count of equivalent paths. Where two fragments meet, a constant is per site, and is to be multiplied by both coverages. The adsorbate's atoms vibrate harmonically on a rigid slab, with imaginary modes and those under 50 cm⁻¹ raised to that, which understates the entropy of what is loosely bound.", "°C": [200, 300, 400], "forward": {"rev-vdW-DF2_zero_point_change_to_the_top_eV": -0.16, "rev-vdW-DF2_prefactor_over_the_top_at_300_°C_per_s": "2.3e+12", "log10_rate_constant_per_s": {"rev-vdW-DF2": [-1.0, 1.4, 3.0], "r²SCAN+rVV10": [-1.6, 0.8, 2.6], "optB88-vdW": [-1.4, 1.0, 2.7], "RPBE": [-1.5, 0.9, 2.6], "range": [0.6, 0.6, 0.4], "range_without_RPBE": [0.6, 0.6, 0.4]}}, "backward": {"rev-vdW-DF2_zero_point_change_to_the_top_eV": 0.03, "rev-vdW-DF2_prefactor_over_the_top_at_300_°C_per_s": "3.2e+12", "log10_rate_constant_per_s": {"rev-vdW-DF2": [3.2, 4.9, 6.0], "r²SCAN+rVV10": [0.5, 2.6, 4.1], "optB88-vdW": [1.5, 3.4, 4.7], "RPBE": [1.8, 3.7, 5.0], "range": [2.7, 2.3, 1.9], "range_without_RPBE": [2.7, 2.3, 1.9]}}}, "in_rev-vdW-DF2": {"apart": {"Ti(CH3)(NH3)Cl3*": "Ti to 1 N and 4 Ti; C to 1 Ti; H to 1 Ti; Cl to 1 Ti (×3)", "Ti(CH3)(NH2)Cl3*": "Ti to 1 N and 4 Ti; Cl to 1 Ti (×3); N to 1 Ti", "H*": "H to 1 Ti"}, "along_the_path": {"before": {"eV_against_the_top_on_the_structures_mesh": -0.58, "parting_N9–H11_Å": 1.04, "bonded": "Ti to 1 N and 4 Ti; Cl to 1 Ti (×3); N to 1 Ti"}, "top": {"eV_against_the_top_on_the_structures_mesh": 0.0, "parting_N9–H11_Å": 1.39, "bonded": "Ti to 1 N and 4 Ti; Cl to 1 Ti (×3); N to 1 Ti; H to 1 N and 1 Ti"}, "after": {"eV_against_the_top_on_the_structures_mesh": -0.47, "parting_N9–H11_Å": 2.22, "bonded": "Ti to 1 N and 4 Ti; Cl to 1 Ti (×3); N to 1 Ti; H to 1 N"}}, "at_the_top": {"bonds_to_the_slab_Å": {"Ti1–N(s)": [2.14], "Ti1–Ti(s)": [2.99, 3.12, 3.13, 3.19], "Cl6–Ti(s)": [2.5], "Cl7–Ti(s)": [2.48], "Cl8–Ti(s)": [2.48], "N9–Ti(s)": [2.21], "H11–N(s)": [1.33], "H11–Ti(s)": [1.97]}, "own_bonds_Å": {"Ti1–C2": 2.18, "Ti1–Cl6": 2.42, "Ti1–Cl7": 2.4, "Ti1–Cl8": 2.4, "Ti1–N9": 2.3}, "bader_charge_e": -0.7, "bader_charges_e": {"Ti1": 1.79, "C2": -0.38, "Cl6": -0.66, "Cl7": -0.65, "Cl8": -0.65, "N9": -1.23}, "work_function_eV": {"clean": 3.17, "with_it": 4.41}, "d_band_centre_of_the_bonded_atoms_when_clean_eV": 0.79, "largest_move_of_a_slab_atom_Å": 0.15, "wavenumbers_cm-1": "1428i 82 85 94 100 118 149 163 166 177 182 199 232 250 257 286 315 368 436 448 528 557 620 682 768 1116 1274 1391 1395 1464 1530 2918 3000 3003 3351 3433", "structure_Å": "Ti1 0.00 0.00 2.22; C2 -0.08 0.42 4.36; H3 -1.07 0.77 4.69; H4 0.68 1.14 4.68; H5 0.13 -0.54 4.87; Cl6 0.47 -2.36 2.49; Cl7 2.34 0.46 2.44; Cl8 -2.34 -0.48 2.44; N9 -0.45 2.25 2.09; H10 -1.29 2.25 2.68; H11 -0.66 3.32 1.23; H12 0.33 2.58 2.68; Ti(s) -2.09 -0.58 -0.03; Ti(s) -0.37 1.87 -0.08; Ti(s) 2.16 0.26 -0.03; Ti(s) 0.44 -2.25 0.00; N(s) 0.03 -0.16 0.09; N(s) -0.80 4.00 0.09"}}, "run_times": ["a search for a fragment's poses with the learned potential PET-MAD (108 atoms): 1,045 s on 16 vCPUs (Intel Xeon).", "a search for a step's saddles with the learned potential PET-MAD (108 atoms): 1,848 s on 16 vCPUs (Intel Xeon).", "rev-vdW-DF2 search for a saddle and its ends in our DFT code, with the learned potential PET-MAD choosing the steps (108 atoms): 785 s on 16 vCPUs (AMD EPYC).", "rev-vdW-DF2 relaxation of a slab in our DFT code (96 atoms): 72 s on 16 vCPUs (Intel Xeon).", "rev-vdW-DF2 single point on a slab in our DFT code, with a search for lower electronic states, 3 runs (96 to 108 atoms): 53 to 360 s each on 16 vCPUs (AMD EPYC, Intel Xeon).", "r²SCAN+rVV10 single point on a slab in our DFT code, with a search for lower electronic states, 2 runs (96 to 108 atoms): 141 to 169 s each on 16 vCPUs (AMD EPYC).", "optB88-vdW single point on a slab in our DFT code, with a search for lower electronic states, 2 runs (96 to 108 atoms): 53 to 201 s each on 16 vCPUs (AMD EPYC, Intel Xeon).", "RPBE single point on a slab in our DFT code, with a search for lower electronic states, 2 runs (96 to 108 atoms): 66 to 125 s each on 16 vCPUs (AMD EPYC, Intel Xeon).", "searches for saddles and their ends with a learned potential, and not DFT (108 atoms): 17 s on one shared H100.", "rev-vdW-DF2 force constants of an adsorbate by finite differences in our DFT code, 2 runs (108 atoms): 596 to 796 s each on 16 vCPUs (AMD EPYC)."]}